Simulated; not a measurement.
{"material": "amorphous SiO₂/largely crystalline HfO₂ with an oxide layer of Bi", "family": "dipole layers between amorphous silica and largely crystalline hafnia", "design": {"dopant": "Bi", "codopant": null, "share": 50}, "added_cations_1e14_per_cm2": {"Bi": 7.26}, "method": "Learned potentials made this structure. NEP89 quenched the two films, and PET-MAD relaxed them, and then, with every mass set to 25 u, melted the middle of the stack at 5000 K, held it at 3200 K for 4.5 ps, cooled it to 1400 K in 9 ps and then to 100 K, and relaxed it. r²SCAN at 500 eV (PAW, Γ point, dipole correction) then relaxed it for up to 12 steps, towards 0.12 eV/Å. Atoms tagged 0 stayed where the potentials put them, and those tagged 2 moved as one body. The undoped stacks' and crystalline oxides' values were calculated beforehand in the DFT code, with the same PAW files. A threshold shift is the vacuum step of a blank, which is the same stack with a layer of HfO₂, less this stack's.", "check_against_measurements": "This method missed its check: for six elements, differences between mean shifts were 0.32 V off, where 0.25 was allowed and predicting no change gives 0.44. That supports a large change's direction, and not its size. The other quantities are unchecked. No measured shift was compared for Bi.", "limits": "There is no silicon channel, gate metal or fixed charge, and the layer was put at the interface by hand. The potentials have no explicit long-range electrostatics. PET-MAD's energies favour large dipoles more than r²SCAN's do, so it probably exaggerates differences between layers. The slab's free faces can set its gap. The melt's height is fixed by an assumed volume for each oxide, which the added thickness mostly repeats.", "note": "This is one small glass. Its step scatters from glass to glass by 0.6 to 1.2 V, depending on the layer, so only the mean of many is a prediction. A state's shares are as the DFT code divides it among the atoms, and another division would give other shares.", "zero_of_the_shifts": "The blank only adds HfO₂ to HfO₂, which should shift nothing, yet its vacuum step lies 0.26 ± 0.05 V from that of the stack with no layer, for an unknown cause. So the zero of these shifts is unsure by about that much, and those from the blank were mostly more negative than the measured ones.", "threshold_shift_of_all_cells_V": {"mean": -0.673, "standard_error": 0.064, "cells": 128, "mean_from_the_stack_with_no_layer": -0.408}, "r2SCAN": {"vacuum_step_hafnia_less_silica_eV": -0.57, "slab_gap_eV": 3.007, "highest_filled_state_shares": {"O": 0.82, "Si": 0.01, "Hf": 0.03, "Bi": 0.14}, "lowest_empty_state_shares": {"O": 0.4, "Si": 0.0, "Hf": 0.04, "Bi": 0.56}, "threshold_shift_V": -1.107, "largest_force_left_eV_per_angstrom": 0.716, "dopants": {"Bi": {"effective_coordination_number": 3.9, "oxygen_bond_angstrom": 2.214, "share_of_its_oxygens_on_Si": 0.41, "share_of_its_oxygens_on_Hf": 0.55}}, "Si_O_Si_bridges": 43, "oxygens_on_one_Si": 10, "O_O_bonds": 0}, "structure_from_the_learned_potentials": {"cell_angstrom": [10.5, 10.5, 30.0], "elements": "O O O O Si O O Si Si Si O O Si O O O O Si Si O O O O O Si Si O Si O O O O O Si Si Si O Si Si Si Si O O O O O O Si O O O O O O O O O O Si Si Si O O Si O O Si O O O Si O O O Hf O O Hf O O O Hf O O Hf O Hf Hf O O O O Hf Hf Hf O O O Hf Hf O O O O O O O Hf Hf Hf Hf O O Hf Hf O O O O Hf O O Hf Hf O Hf O Hf O O O Hf O O O O O O Hf O O O O O O Bi O O O O O Bi Bi Bi O O O Bi Bi Bi Bi O O O", "tags": "01001011111001110110111010011010100000000111001001101010000100000110111021211212122221222112111221122222221111111222111112112112121212122222121111111111111111111111", "positions_angstrom": [[6.782, 2.084, 7.608], [9.358, 8.116, 10.857], [2.41, 1.189, 8.406], [6.141, 0.869, 5.369], [2.952, 7.696, 12.272], [6.708, 7.78, 6.637], [3.987, 7.961, 11.002], [9.083, 2.595, 13.586], [10.081, 5.105, 9.879], [5.4, 8.17, 13.702], [2.019, 3.619, 11.9], [4.824, 8.987, 5.49], [7.979, 6.825, 7.055], [5.188, 2.283, 12.125], [4.976, 5.788, 10.162], [8.562, 5.678, 10.194], [10.348, 5.186, 8.29], [2.328, 0.521, 9.857], [8.269, 7.275, 9.952], [9.706, 1.882, 8.011], [1.246, 1.352, 10.707], [5.711, 6.897, 12.612], [6.736, 7.709, 10.333], [5.014, 4.557, 7.806], [4.692, 2.078, 10.628], [10.426, 5.354, 6.675], [1.465, 5.712, 6.223], [0.753, 2.716, 11.413], [2.058, 9.457, 9.493], [2.702, 5.34, 8.501], [10.324, 3.615, 10.424], [10.083, 3.88, 6.118], [10.433, 2.298, 12.737], [9.359, 0.531, 8.845], [7.016, 2.098, 5.996], [4.957, 0.007, 6.097], [5.346, 5.989, 5.547], [6.513, 0.741, 8.465], [1.21, 9.049, 8.129], [5.143, 7.518, 6.157], [9.977, 2.309, 6.464], [6.288, 9.437, 13.28], [7.757, 2.063, 12.812], [1.236, 4.694, 14.189], [9.336, 6.486, 6.18], [7.905, 10.429, 8.484], [3.723, 0.782, 10.604], [2.366, 6.455, 7.374], [0.948, 1.643, 6.13], [3.738, 8.403, 13.515], [6.064, 1.327, 9.929], [7.331, 5.355, 7.244], [9.916, 6.914, 13.078], [8.602, 1.874, 5.656], [4.116, 3.392, 9.862], [1.222, 7.476, 7.919], [6.362, 3.542, 5.595], [3.753, 7.246, 7.02], [2.174, 0.802, 6.81], [5.376, 7.102, 11.023], [5.979, 4.816, 6.525], [10.334, 9.829, 8.404], [5.356, 10.391, 7.694], [4.13, 4.898, 9.122], [1.809, 9.721, 6.781], [1.439, 8.239, 11.982], [2.459, 4.617, 13.126], [3.577, 0.885, 5.989], [9.159, 0.819, 10.424], [3.73, 4.026, 13.906], [0.087, 7.362, 11.687], [8.545, 7.534, 8.375], [7.674, 5.57, 22.805], [9.427, 4.214, 20.51], [2.422, 6.69, 23.102], [9.467, 1.767, 20.992], [1.053, 7.192, 18.843], [9.424, 1.438, 23.103], [2.394, 9.466, 20.717], [7.672, 8.097, 22.613], [4.23, 7.1, 18.859], [4.172, 4.106, 24.202], [4.164, 2.849, 22.618], [5.922, 8.062, 24.564], [2.422, 1.441, 23.103], [4.21, 9.782, 19.05], [5.924, 6.688, 23.096], [4.171, 9.355, 24.2], [2.425, 5.256, 24.631], [0.925, 4.499, 18.831], [2.394, 7.45, 16.462], [0.669, 8.096, 22.615], [5.977, 0.447, 19.207], [0.94, 8.601, 17.152], [4.199, 8.382, 20.532], [5.925, 5.254, 24.625], [0.67, 2.847, 22.62], [6.014, 9.476, 20.687], [5.878, 5.667, 19.394], [5.923, 1.438, 23.101], [9.423, 2.811, 24.573], [2.42, 8.063, 24.571], [5.922, 0.002, 24.628], [2.423, 0.004, 24.629], [4.172, 0.324, 22.809], [7.672, 2.846, 22.617], [5.877, 4.238, 20.847], [7.678, 8.326, 20.433], [7.655, 3.156, 20.491], [0.659, 8.322, 20.511], [4.162, 3.08, 20.476], [9.385, 9.485, 20.73], [5.842, 6.95, 20.993], [0.672, 9.352, 24.2], [7.673, 9.351, 24.198], [9.423, 0.001, 24.63], [5.906, 2.684, 15.261], [7.673, 1.696, 19.136], [5.827, 0.385, 17.1], [0.707, 3.155, 20.441], [9.449, 6.958, 20.789], [7.673, 0.322, 22.811], [2.471, 5.671, 19.329], [2.419, 0.39, 19.231], [9.422, 8.06, 24.568], [9.416, 0.528, 19.368], [2.473, 6.936, 20.961], [7.674, 4.104, 24.198], [5.807, 1.697, 20.904], [9.421, 5.254, 24.627], [7.342, 7.049, 18.924], [0.673, 4.103, 24.204], [2.5, 1.706, 20.904], [5.921, 2.814, 24.569], [9.226, 1.758, 14.948], [0.673, 0.32, 22.81], [0.674, 5.568, 22.811], [2.421, 2.813, 24.575], [9.424, 6.687, 23.098], [4.164, 8.098, 22.615], [7.423, 4.463, 18.865], [4.172, 5.572, 22.81], [2.368, 10.229, 17.204], [7.72, 9.698, 18.748], [9.432, 0.6, 17.311], [10.007, 5.659, 14.685], [2.807, 6.091, 12.508], [9.52, 7.878, 17.134], [0.116, 9.658, 15.543], [0.608, 9.692, 18.943], [0.539, 6.127, 10.719], [4.477, 1.746, 16.391], [0.444, 1.179, 15.965], [8.29, 9.47, 16.493], [0.709, 1.702, 19.014], [4.173, 4.559, 18.913], [2.459, 4.253, 20.81], [5.792, 3.788, 13.505], [4.21, 8.408, 16.854], [9.333, 5.734, 18.896], [7.431, 0.302, 11.726], [5.596, 7.69, 15.24], [8.824, 4.186, 13.81], [4.153, 1.81, 18.794]]}, "structure_after_r2SCAN": {"cell_angstrom": [10.5, 10.5, 30.0], "elements": "O O O O Si O O Si Si Si O O Si O O O O Si Si O O O O O Si Si O Si O O O O O Si Si Si O Si Si Si Si O O O O O O Si O O O O O O O O O O Si Si Si O O Si O O Si O O O Si O O O Hf O O Hf O O O Hf O O Hf O Hf Hf O O O O Hf Hf Hf O O O Hf Hf O O O O O O O Hf Hf Hf Hf O O Hf Hf O O O O Hf O O Hf Hf O Hf O Hf O O O Hf O O O O O O Hf O O O O O O Bi O O O O O Bi Bi Bi O O O Bi Bi Bi Bi O O O", "tags": "01001011111001110110111010011010100000000111001001101010000100000110111021211212122221222112111221122222221111111222111112112112121212122222121111111111111111111111", "positions_angstrom": [[6.782, 2.084, 7.608], [9.36, 8.124, 10.892], [2.41, 1.189, 8.406], [6.141, 0.869, 5.369], [2.952, 7.747, 12.277], [6.708, 7.78, 6.637], [4.006, 8.03, 11.024], [9.003, 2.722, 13.251], [10.126, 5.152, 9.877], [5.462, 8.132, 13.66], [2.186, 3.656, 11.824], [4.824, 8.987, 5.49], [7.979, 6.825, 7.055], [5.204, 2.23, 12.165], [4.942, 5.837, 10.133], [8.603, 5.698, 10.213], [10.348, 5.186, 8.29], [2.342, 0.53, 9.859], [8.287, 7.292, 9.962], [9.706, 1.882, 8.011], [1.285, 1.387, 10.728], [5.718, 6.878, 12.569], [6.74, 7.715, 10.306], [5.014, 4.557, 7.806], [4.727, 2.076, 10.648], [10.426, 5.354, 6.675], [1.465, 5.712, 6.223], [0.877, 2.802, 11.389], [2.055, 9.466, 9.499], [2.702, 5.34, 8.501], [10.43, 3.666, 10.403], [10.083, 3.88, 6.118], [10.554, 2.493, 12.746], [9.359, 0.531, 8.845], [7.016, 2.098, 5.996], [4.957, 0.007, 6.097], [5.346, 5.989, 5.547], [6.513, 0.741, 8.465], [1.21, 9.049, 8.129], [5.143, 7.518, 6.157], [9.977, 2.309, 6.464], [6.357, 9.396, 13.3], [7.853, 2.659, 12.114], [1.35, 4.56, 14.156], [9.336, 6.486, 6.18], [7.905, 10.429, 8.484], [3.745, 0.785, 10.59], [2.366, 6.455, 7.374], [0.948, 1.643, 6.13], [3.782, 8.399, 13.546], [6.078, 1.343, 9.921], [7.331, 5.355, 7.244], [9.978, 6.744, 13.036], [8.602, 1.874, 5.656], [4.169, 3.403, 9.883], [1.222, 7.476, 7.919], [6.362, 3.542, 5.595], [3.753, 7.246, 7.02], [2.174, 0.802, 6.81], [5.376, 7.133, 10.988], [5.979, 4.816, 6.525], [10.334, 9.829, 8.404], [5.356, 10.391, 7.694], [4.13, 4.898, 9.122], [1.809, 9.721, 6.781], [1.44, 8.298, 12.014], [2.546, 4.655, 13.081], [3.577, 0.885, 5.989], [9.212, 0.798, 10.432], [3.885, 4.174, 13.821], [0.111, 7.369, 11.701], [8.545, 7.534, 8.375], [7.212, 5.452, 22.067], [8.952, 4.097, 19.777], [1.96, 6.571, 22.364], [9.001, 1.648, 20.234], [0.497, 7.04, 18.15], [8.962, 1.319, 22.365], [1.935, 9.357, 20.007], [7.21, 7.978, 21.875], [3.729, 6.996, 18.11], [3.71, 3.987, 23.464], [3.702, 2.73, 21.88], [5.461, 7.943, 23.826], [1.96, 1.322, 22.365], [3.718, 9.65, 18.291], [5.462, 6.569, 22.358], [3.71, 9.236, 23.462], [1.963, 5.137, 23.893], [0.472, 4.344, 18.068], [1.734, 7.317, 15.827], [0.208, 7.977, 21.877], [5.516, 0.313, 18.487], [0.304, 8.579, 16.386], [3.718, 8.252, 19.806], [5.464, 5.135, 23.887], [0.209, 2.728, 21.882], [5.523, 9.352, 19.958], [5.413, 5.534, 18.645], [5.462, 1.32, 22.363], [8.962, 2.692, 23.835], [1.958, 7.944, 23.833], [5.461, -0.116, 23.89], [1.962, -0.114, 23.891], [3.71, 0.205, 22.071], [7.21, 2.727, 21.879], [5.409, 4.134, 20.116], [7.212, 8.203, 19.731], [7.18, 2.997, 19.736], [0.191, 8.189, 19.799], [3.701, 2.987, 19.741], [8.909, 9.369, 19.997], [5.356, 6.823, 20.246], [0.211, 9.233, 23.462], [7.212, 9.232, 23.46], [8.962, -0.118, 23.892], [5.921, 2.727, 15.089], [7.231, 1.554, 18.344], [5.342, 0.177, 16.385], [0.236, 3.026, 19.692], [8.97, 6.839, 20.098], [7.212, 0.203, 22.073], [1.98, 5.552, 18.579], [1.927, 0.274, 18.523], [8.96, 7.941, 23.83], [8.957, 0.379, 18.606], [2.011, 6.818, 20.218], [7.213, 3.986, 23.46], [5.373, 1.59, 20.16], [8.96, 5.135, 23.889], [6.933, 6.891, 18.238], [0.212, 3.984, 23.466], [2.05, 1.605, 20.153], [5.46, 2.695, 23.831], [8.726, 1.308, 14.029], [0.212, 0.201, 22.072], [0.213, 5.45, 22.073], [1.96, 2.694, 23.837], [8.963, 6.569, 22.36], [3.702, 7.98, 21.877], [6.93, 4.302, 18.131], [3.71, 5.454, 22.072], [1.847, 10.214, 16.497], [7.231, 9.555, 18.035], [9.175, 0.159, 16.512], [10.2, 5.631, 14.756], [2.792, 6.152, 12.485], [8.988, 7.778, 16.218], [0.02, 9.446, 14.532], [0.163, 9.549, 18.264], [0.595, 6.207, 10.652], [4.21, 1.803, 15.756], [0.113, 0.865, 15.112], [7.494, 9.294, 15.795], [0.233, 1.572, 18.275], [3.697, 4.441, 18.177], [1.984, 4.15, 20.071], [5.929, 3.884, 13.363], [3.561, 8.405, 16.241], [8.846, 5.593, 18.184], [7.566, 0.565, 11.787], [5.667, 7.674, 15.201], [8.858, 4.072, 14.086], [3.756, 1.714, 18.045]]}, "run_times": ["melt and quench of 2 cells with the learned potential PET-MAD, 64 runs (164 atoms): 2,056 to 6,137 s each on 4 vCPUs (AMD EPYC, Intel Xeon).", "r²SCAN relaxation, 128 runs (164 atoms): 102 to 1,683 s each on 16 vCPUs (AMD EPYC, Intel Xeon).", "HSE06 single point, 4 runs (164 atoms): 392 to 1,036 s each on 16 vCPUs (AMD EPYC, Intel Xeon)."]}